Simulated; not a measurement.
{"formula": "LaWN3", "space_group": "Amm2", "property": "phonon spectrum", "method": {"name": "harmonic phonons by finite displacements in r²SCAN", "program": "Our DFT code for the forces and phonopy 4.13 for the interpolation, with our own scripts for the force constants and sums", "known_error": "In our tests of r²SCAN, 11 of 136 crystals with a measured structure had an imaginary mode, and in 7 crystals whose lowest mode was at 20i to 73i cm⁻¹, VASP's lay within 9 cm⁻¹ of it."}, "notes": ["The force constants are from frozen waves at 6 distinct wavevectors, on a superlattice that is at least 7 Å across.", "The electrons are smeared by 0.15 eV, which weakens any anomaly that comes from the Fermi surface.", "The zone's boundary is listed only where a wave doubles the cell.", "In a metal an imaginary mode can depend on the functional: in our test on a compound without moments, one of about 70i cm⁻¹ in r²SCAN was a real 75 in PBEsol.", "The k-points can move a metal's low modes far: in our tests a denser mesh raised one by half in one metal, and made a large imaginary one real in another.", "The dispersion's lines are in the reciprocal axes of the conventional cell, and run from Γ up to the wave that doubles the primitive cell. A point with * is interpolated, which is least sure for the lowest branches, and can make a real mode imaginary. On a superlattice under 10 Å across, a low mode with * can be off by half or more, as one was in our test of HfVGe.", "A negative frequency is an imaginary one.", "Wavevectors q are in the reciprocal axes of the conventional cell.", "The values leave out spin–orbit coupling."], "caution": "Some of these results are doubtful; see the notes after them.", "values": {"has_imaginary_modes": true, "most_imaginary_frequency_cm-1": -129, "most_imaginary_at": "q = (0, 0, 1)", "highest_frequency_cm-1": 990, "optical_frequencies_at_gamma_cm-1": [-129, -110, 44, 84, 92, 101, 138, 142, 152, 175, 175, 236, 320, 323, 336, 367, 393, 404, 438, 449, 510, 548, 632, 644, 756, 833, 956], "frequencies_at_zone_boundary_cm-1": {"q = (0, 0, 1)": [-129, -116, 41, 80, 82, 97, 113, 118, 126, 144, 163, 188, 192, 198, 300, 335, 339, 359, 361, 370, 378, 427, 500, 518, 587, 614, 623, 790, 870, 955], "q = (1/2, 0, 1)": [-43, 40, 90, 94, 94, 102, 114, 115, 155, 178, 187, 218, 220, 240, 330, 336, 343, 381, 387, 396, 404, 421, 447, 519, 543, 594, 764, 799, 937, 961], "q = (0, 1/2, 1/2)": [-41, 34, 61, 63, 92, 107, 114, 116, 137, 149, 168, 173, 253, 263, 302, 305, 354, 361, 369, 384, 388, 398, 484, 501, 601, 617, 716, 735, 912, 930], "q = (1/2, 0, 0)": [32, 37, 72, 107, 111, 114, 120, 126, 137, 146, 167, 184, 204, 245, 246, 292, 357, 366, 376, 379, 416, 449, 464, 507, 573, 578, 788, 795, 878, 990], "q = (1/2, 1/2, 1/2)": [83, 92, 94, 108, 114, 122, 138, 142, 152, 181, 182, 190, 224, 251, 263, 294, 295, 306, 402, 420, 454, 467, 531, 553, 562, 575, 781, 787, 946, 951]}, "dispersion_cm-1": {"(ζ, 0, 0)": {"ζ = 0": [-129, -110, 0, 0, 0, 44, 84, 92, 101, 138, 142, 152, 175, 175, 236, 320, 323, 336, 367, 393, 404, 438, 449, 510, 548, 632, 644, 756, 833, 956], "ζ = 1/4*": [-22, 67, 90, 94, 106, 110, 122, 135, 151, 155, 167, 173, 216, 232, 252, 281, 332, 347, 359, 388, 400, 439, 476, 480, 538, 614, 744, 773, 828, 969], "ζ = 1/2": [32, 37, 72, 107, 111, 114, 120, 126, 137, 146, 167, 184, 204, 245, 246, 292, 357, 366, 376, 379, 416, 449, 464, 507, 573, 578, 788, 795, 878, 990]}, "(0, ζ, 0)": {"ζ = 0": [-129, -110, 0, 0, 0, 44, 84, 92, 101, 138, 142, 152, 175, 175, 236, 320, 323, 336, 367, 393, 404, 438, 449, 510, 548, 632, 644, 756, 833, 956], "ζ = 1/2*": [-42, 35, 73, 84, 90, 91, 113, 120, 138, 156, 172, 182, 239, 254, 313, 334, 350, 363, 377, 386, 398, 410, 439, 509, 594, 624, 713, 756, 843, 972], "ζ = 1": [-129, -116, 41, 80, 82, 97, 113, 118, 126, 144, 163, 188, 192, 198, 300, 335, 339, 359, 361, 370, 378, 427, 500, 518, 587, 614, 623, 790, 870, 955]}, "(0, 0, ζ)": {"ζ = 0": [-129, -110, 0, 0, 0, 44, 84, 92, 101, 138, 142, 152, 175, 175, 236, 320, 323, 336, 367, 393, 404, 438, 449, 510, 548, 632, 644, 756, 833, 956], "ζ = 1/2*": [-128, -109, 42, 50, 53, 67, 93, 108, 113, 143, 157, 168, 181, 192, 264, 327, 332, 337, 347, 379, 412, 433, 472, 518, 570, 619, 633, 757, 895, 932], "ζ = 1": [-129, -116, 41, 80, 82, 97, 113, 118, 126, 144, 163, 188, 192, 198, 300, 335, 339, 359, 361, 370, 378, 427, 500, 518, 587, 614, 623, 790, 870, 955]}}, "density_of_states": {"bin_width_cm-1": 50, "percent_of_modes": [2, 12, 13, 11, 5, 6, 8, 7, 6, 4, 4, 4, 2, 1, 1, 4, 1, 2, 2, 2], "percent_imaginary": 1.4}, "mean_frequency_cm-1": null, "zero_point_energy_meV_per_atom": null, "vibrational_entropy_J_per_K_mol_atoms": null, "isochoric_heat_capacity_J_per_K_mol_atoms": null}, "structure": {"cell": {"a": 3.941, "b": 7.826, "c": 8.579}, "sites": [["La", "2a", 0, 0, 0], ["La", "2a", 0, 0, 0.4813], ["W", "4e", 0.5, 0.2434, 0.7283], ["N", "2b", 0.5, 0, 0.215], ["N", "2b", 0.5, 0, 0.6547], ["N", "4d", 0, 0.2458, 0.685], ["N", "4e", 0.5, 0.2177, 0.9365]], "relaxed_in": "r²SCAN", "starting_structure": "a calculated one from the Materials Project"}, "ground_state": {"method": "r²SCAN", "program": "our DFT code", "energy_above_hull_meV_per_atom": 15, "magnetic_order": "none"}, "notes_on_the_results": {"notes": ["The imaginary modes weren't calculated again with more k-points, although too few can make one where the bands are steep.", "There are imaginary modes at 4 of the 6 wavevectors that were calculated. The lowest calculated mode is 129i cm⁻¹ at the zone-boundary point q = (0, 0, 1). It has 44% of its kinetic energy on W, 38% on N and 18% on La, and moves the atoms mostly along a. N moves furthest. So the crystal, as calculated, would distort at 0 K, unless zero-point motion prevents it. Heat can make such a structure stable, which harmonic phonons can't show.", "The sums over the modes don't count as values, since they need every mode to be real. With every imaginary mode, which is 1.4% of all, taken as a real one of the same size, the sums over the zone give a mean frequency of 343 cm⁻¹, a zero-point energy of 63.8 meV per atom, and at 298 K an entropy of 23.4 and a heat capacity of 19.3 J/(K·mol of atoms). The lowest gap in the spectrum runs from 803 to 828 cm⁻¹.", "It's calculated as a metal, without LO–TO splitting, so if the real crystal has a gap, the top of each band of modes may be too low.", "The remaining notes are on the crystal's structure and ground state.", "The crystal lies 15 meV per atom above another structure of this formula, one from the Materials Project in space group R3c.", "The ground state's bands, in r²SCAN, touch or overlap only slightly, and that functional can close a real gap."]}, "run_times": {"this_property": ["Our DFT code, r²SCAN single point (10 atoms, 432 k-points): 42 s on 4 vCPUs (Intel Xeon).", "Our DFT code, r²SCAN single point, 84 runs: from 9 s (10 atoms, 432 k-points) to 1.9 min (20 atoms, 216 k-points) on 16 vCPUs, summing to 46 min.", "phonopy, phonon spectrum and thermal properties from given force constants (10 atoms): 2 s on 4 vCPUs (Intel Xeon).", "phonopy, phonon density of states from given force constants (10 atoms): 2 s on 4 vCPUs (Intel Xeon).", "phonopy, phonon dispersion from given force constants (10 atoms): 1 s on 4 vCPUs (Intel Xeon).", "Together these used 12 vCPU-hours."]}}